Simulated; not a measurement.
{"formula": "Cu3GeCl2F6", "space_group": "C2/m", "property": "magnetic ordering temperature, exchange couplings and magnons", "method": {"name": "r²SCAN linear response, with a classical Monte Carlo", "program": "The DFT code and UppASD 6.0.2", "known_error": "Our tests had too few crystals with such spins to give its error, but a weak ferromagnet's temperature can be over ten times too high."}, "notes": ["These values belong to the calculated collinear order, which may well not be the real one, and another order would have others.", "The spins are turned slightly, with all the electrons free to relax, and the energy is mapped on E = −Σ J e·e over pairs of unit vectors, so a positive J favours parallel spins.", "The response is on a k-mesh of 720 points, with 132 empty bands and a smearing of 0.1 eV.", "The response leaves out the U with which the crystal was relaxed.", "The Curie–Weiss temperature is much rougher than an ordering temperature, and can have the wrong sign where couplings compete.", "An element's sites are numbered as they come in the structure.", "The remaining notes are on the crystal's structure and ground state.", "r²SCAN+U can choose the wrong magnetic order, or give one to a crystal that really has none."], "caution": "Some of these results are doubtful; see the notes after them.", "values": {"curie_temperature_K": null}, "structure": {"cell": {"a": 12.076, "b": 5.996, "c": 4.631, "beta": 92.21}, "sites": [["Cu", "2a", 0, 0, 0], ["Cu", "4f", 0.25, 0.25, 0.5], ["Ge", "2d", 0, 0.5, 0.5], ["Cl", "4i", 0.1806, 0, 0.1837], ["F", "4i", 0.3732, 0, 0.6929], ["F", "8j", 0.0578, 0.2831, 0.7327]], "relaxed_in": "r²SCAN+U (U = 3 eV on Cu)", "starting_structure": "a calculated one from the Alexandria database"}, "ground_state": {"method": "r²SCAN+U", "program": "dft", "energy_above_hull_meV_per_atom": 67, "magnetic_order": "ferromagnetic"}, "notes_on_the_results": {"notes": ["This response gave KCuF₃ over four times its measured temperature, so for a fluoride with spins on Cu none of the figures below is given as a value.", "An oxide or a halide without a gap is often a false metal, whose couplings can be far from the real crystal's.", "In this calculation it is a metal. Its spins are Cu1 1.00 μB, with what they induce around them. The moment on Cu2 (0.22 μB) counts as induced, and not as a spin.", "The chief couplings in meV, each with the first atom's number of such neighbours: Cu1–Cu1 +0.69 (2 at 4.63 Å), +1.06 (2 at 6.00 Å), +0.91 (4 at 6.74 Å), +0.26 (4 at 7.58 Å), +3.36 (4 at 8.05 Å), +0.05 (4 at 8.31 Å).", "All of one atom's couplings add up to: Cu1 +21.5 meV. The model fades them out between 7 and 14 Å, and each sum is of the faded ones, though the chief couplings are given whole.", "In the model this order is stable against every small turn, so no spiral, canting or other order lies lower.", "In a classical Monte Carlo (UppASD) it orders at 65 K, against 83 K in mean field. Moments this small change their size as they turn, which the model leaves out, so the temperatures may be wrong by a factor of two or more. The Curie–Weiss temperature is +83 K.", "Magnons, by UppASD's linear spin-wave theory without anisotropy: their band is 68 meV wide, and the stiffness D of ħω = Dq² is 287 meV Å², the geometric mean of three principal values that run from 100 to 840. That is an exchange stiffness A of 0.69 pJ/m. The higher magnons would be broadened by the electrons' spin flips. The model holds these small moments at a fixed size, so its magnons may be far off.", "The remaining notes are on the crystal's structure and ground state.", "The crystal comes out as a metal with its U, which suits insulators: a U favours moments, and an order of charges or orbitals that would open a gap can be missed."]}, "run_times": {"this_property": ["r²SCAN single point (12 atoms, 90 k-points, spin-polarised, light settings): 62 s on 4 vCPUs (Intel Xeon).", "r²SCAN single point with exchange couplings (12 atoms, 720 k-points, spin-polarised): 35 min on 16 vCPUs (Intel Xeon).", "UppASD, classical Heisenberg Monte Carlo temperature scan with the model's ground state and spin waves (1 spin and 32 couplings per cell, supercells of some thousands of spins): 23 s on 16 vCPUs (AMD EPYC).", "Together these used 9.5 vCPU-hours."]}}